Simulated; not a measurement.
{"formula": "YBr", "space_group": "R-3m", "property": "relaxed structure and formation energy", "method": {"name": "r²SCAN+rVV10", "program": "dft", "known_error": "On layered crystals in our tests, it missed measured formation enthalpies by 0.08 eV per atom and volumes by 1.9% on average. Its competing phases and elements may have used any of our builds. Put on one zero, their energies agreed within 0.13 meV per atom in nine of ten, but about one magnetic run in fifty ended in another state."}, "notes": ["The hull is built from a list of measured and predicted phases of these elements, in the same method. Most of those were relaxed by a learned potential and then loosely by DFT, which in a few left the potential's cell as it was.", "In our tests the cohesive energies of 22 transition metals missed by 0.4 eV per atom on average, and a compound carries its elements' errors in proportion.", "The formation energy is relative to hcp Y (ferromagnetic in r²SCAN+rVV10, unlike the real metal; the moments lower that metal by about 40 meV per Y atom) and solid Br₂.", "r²SCAN+rVV10 can choose the wrong magnetic order, or give one to a crystal that really has none."], "caution": "Some of these results are doubtful; see the notes after them.", "structure": {"cell": {"a": 3.778, "c": 29.42}, "sites": [["Y", "6c", 0, 0, 0.2138], ["Br", "6c", 0, 0, 0.3881]], "relaxed_in": "r²SCAN+rVV10", "before_relaxation": {"source": "a calculated one, made by putting other elements into a structure from the Materials Project or the Crystallography Open Database and relaxing it with the learned potential PET-OMat", "space_group": "R-3m", "cell": {"a": 3.843, "c": 31.743}, "sites": [["Y", "6c", 0, 0, 0.2105], ["Br", "6c", 0, 0, 0.3965]]}}, "values": {"formation_energy_eV_per_atom": -1.467, "energy_above_hull_meV_per_atom": 4, "cohesive_energy_eV_per_atom": 4.38, "band_gap_eV": 0.55, "gap_is_direct": false, "least_direct_gap_eV": 0.95, "density_g_per_cm3": 4.63, "volume_Å3_per_atom": 30.3, "magnetic_order": "antiferromagnetic", "kind_of_order_is_decided_in_this_method": true, "net_moment_μB_per_formula_unit": 0.0, "dimensions_of_bonding": 2, "is_polar": false, "nearest_neighbours_Å": {"Y–Br": 2.9}, "neighbours": {"Y": "3 Br at 2.90 Å and 3 Y at 3.53 Å", "Br": "3 Y at 2.90 Å"}, "lowest_mixture_of_other_formulas": [{"formula": "Y2Br3", "space_group": "C2/m", "share_of_atoms": 0.833, "formation_energy_eV_per_atom": -1.764, "structure_is_from": "the Materials Project"}, {"formula": "Y", "share_of_atoms": 0.167}], "energy_above_that_mixture_meV_per_atom": 4}, "notes_on_the_results": {"notes": ["DFT reaches this structure both by itself and after a learned potential has taken the relaxation's first steps. No distortion of lower symmetry was looked for, except any that an order of spins or orbitals brings, so the crystal may be unstable against one.", "Through its 3 Br, Y shares corners with 6 Y (Y–Br–Y 81°).", "The strongest bonds, judged by their lengths, form layers, and the shortest contact between those is Br–Br at 3.89 Å.", "The band gap is indirect, from Γ to the zone-boundary point k = (0.5, 0, 0.5). The least direct gap lies at a point near k = (0.25, 0.02, 1.17). Here k is in the reciprocal axes of the conventional cell.", "Where a spin is spread over several atoms, as here, the gap in r²SCAN+rVV10 was typically about half of HSE06's in our tests."]}, "run_times": {"relaxation_and_ground_state": ["r²SCAN+rVV10 single point, 9 runs: from 3 s (4 atoms, 100 k-points, spin-polarised) to 7 s (4 atoms, 512 k-points, spin-polarised, light settings) on 4 vCPUs (AMD EPYC), summing to 40 s.", "r²SCAN+rVV10 single point, 5 runs (spin-polarised, light settings): from 6 s (8 atoms, 196 k-points) to 17 s (16 atoms, 128 k-points) on 16 vCPUs, summing to 50 s.", "r²SCAN+rVV10 relaxation, 3 runs (4 atoms, spin-polarised): from 9 s (2,000 k-points, 5 steps) to 12 s (432 k-points, 7 steps) on 16 vCPUs, summing to 30 s.", "r²SCAN+rVV10 relaxation, 3 runs (4 atoms, spin-polarised): from 4 s (121 k-points, 2 steps) to 8 s (169 k-points, 6 steps) on 4 vCPUs (AMD EPYC), summing to 18 s.", "r²SCAN+rVV10 single point with band energies (4 atoms, 432 k-points, bands at 112 k-points, spin-polarised): 31 s on 16 vCPUs (Intel Xeon).", "r²SCAN+rVV10 single point with band energies, 2 runs (4 atoms, 432 k-points, spin-polarised): 9 s (bands at 34 k-points) and 10 s (bands at 30 k-points) on 4 vCPUs (AMD EPYC).", "Together these used 35 vCPU-minutes."]}}